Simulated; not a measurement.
{"film": "amorphous In–Ga–Sn oxide (In:Ga:Sn = 4:1:1)", "defect": "a proton", "series": "Protons in whole cells of amorphous oxides, from film to film", "method": "Plane-wave PAW DFT in our DFT code, at the one k-point (¼, ¼, ¼) and at the film's own fixed lattice. r²SCAN found the structures, with the middle of a smooth cutoff at 330 eV in the searches and then at 540 eV. HSE06, DD-PBE0 and HISS are single points at those structures, at 510 eV. DD-PBE0 has 1/ε∞ = 0.254 of exact exchange, by the film's calculated ε∞, and HISS is a double range-separated hybrid. An even number of electrons was relaxed without spin, and then tested for a lower magnetic state in r²SCAN, but not in the hybrids. \"HSE06, relaxed\" has each structure converged again in HSE06. The search alone was at the k-point (½, ½, ½). A site is named by the metals about its O in the perfect film. The proton was relaxed from three starts on every O, and from more on the lower ones, with no anneal of the film. The hydride was relaxed in holes throughout the cell, and again about the lowest. A minimum or a hop wasn't kept if its atoms that move over 0.5 Å are 20 or more, and form a chain across the cell, and so join their own images. A glass can relax for good when it's disturbed. So at low or limiting minima the defect was undone and the film relaxed, and any gain of over 0.05 eV was added back there, and at each minimum that is nearer to that film than to the first. That test can miss a gain, so a low site may still owe some of its depth to one. It can also find a gain that a form hadn't taken, which puts that form too high. At −1, H was also searched throughout the cell as a hydroxyl beside two electrons that metals trap, mostly by drawing two metals together as the O between them made way, or by making room for a lone pair on any Sn, Sb or Ge. That search was at (¼, ¼, ¼), and passed over any form whose undoing left the glass itself lower. Each such form has its own correction for images. It had no hops, so how fast it arises is unknown. Hops between those minima were then tried in rounds, the likeliest to carry the flow first, by nudged elastic bands or from guessed saddles, and each saddle was converged and relaxed down both sides. It gets the lesser of their gains, and lies no lower than either. A converged elastic band also joins its own ends, at its top, and a low one that failed to was run longer, with twice the images. A band can step over a narrow saddle or a gain, or pass through a minimum or a hop that spans the cell, and so may join its ends too low. The search paired only minima whose O lie within 3.5 Å in the perfect film, and tried at most two hops between two O. But the film can shift two O together, so a last stage also allowed pairs whose O lie further apart, and any hop that was guessed to be low. It tried those that were likely to lower the way across, in up to six rounds. The long-range barrier is the top of the lowest way that was found from a site to its own periodic image, over the cell's lowest site, without the zero-point energy. The diffusivity D is that of one defect in equilibrium on the whole periodic network, as the mean of three axes. The search aims at the lowest way in any direction, so D is often that of one channel, which repeats from cell to cell. Rates are from harmonic transition-state theory with quantum modes and no thermal expansion, times Skodje and Truhlar's tunnelling factor for a parabolic barrier. A prefactor is one saddle's rate divided by exp(−barrier/kT), so it includes the zero-point energy, which the barrier leaves out. Every method's rate has r²SCAN's prefactor, in which any other mode within 15 cm⁻¹ of zero counts as 15. The modes are the whole cell's, at the search's settings. A site's share of the time includes its vibrations' free energy, and a rate from the lowest site counts only for that site's share. Only the sites and saddles that matter most were converged at 540 eV, and have their own hybrids and modes. The rest keep the search's energies, moved as those moved on average, though a hybrid can reorder them by a few tenths of an eV. A step's free energy is never taken as lower than that of either end. Where unconverged minima more than halved D in that way, the weightiest were converged too. A missed hop would make D too low, and a missed deeper site too high. A real film also has rarer and deeper sites than one cell, and other defects that trap, so fewer defects should move more slowly there. A formation energy has the Fermi level at the same method's conduction edge, with the atoms at rest, counts O from ½O₂ and H from ½H₂, and has Kumagai and Oba's correction for a charge's images, as the mean over the cell's converged structures at that charge. The level is the Fermi level at which the lowest forms that were found at the two charges tie, wherever they lie in the cell. It's counted from that edge, so one in the gap is negative. D at the edge is for the Fermi level at the conduction edge, if the proton freely becomes the cell's lowest hydride or, where that was searched, its lowest hydroxyl beside two trapped electrons, which are assumed not to move. It counts H's own three modes in each. A hydride can in fact hop, which may raise it by several decades where the (+1/−1) level is in the gap, while a lower form at −1 would lower it. A metal counts as bonded to O and to H within 2.65 and 2.45 Å for In, 2.35 and 2.2 Å for Ga and 2.6 and 2.35 Å for Sn. A bond to O is broken or made if it passes that by 0.15 Å on both sides.", "film's_making": "The film is modelled by 6 cubic and periodic cells of 155 atoms, with no surface and no hydrogen of their own. They're fully oxidised (In at +3, Ga at +3, Sn at +4), so no cation dopes them, and they have no carriers. A learned potential cooled each from a melt, at 30 K/ps from 1,900 to 700 K, at no pressure. Its cations began mixed at random, and cells so small can't show whether they would separate. r²SCAN relaxed the cells to zero pressure, though a cube keeps a shear stress, mostly of 1 to 2 GPa, and aged them: it put a vacancy (neutral, and +2) or a proton at each O, or a hydride beside each metal atom, relaxed, undid that and relaxed again, and kept forms that were over 0.04 eV lower with no O–O or metal–metal bond. A wider search can still find lower ones. A sputtered or ALD film isn't made so, and its structure may differ.", "known_errors": "The following tests are of the same methods in amorphous In–Ga–Zn oxides, and not in this film. In six cells of different compositions, r²SCAN's search went on with more starts at every O and about 70% more hops, but within its limits on which minima it pairs. That moved the barrier by at most 0.04 eV (3%), and D at 300 °C by at most 0.4 of a decade. An anneal by a learned potential, of 32 ps at up to 900 K, then led to a deeper site in two, by 0.12 and 0.18 eV (9 and 15% of the barrier, and about a decade in D), or in all six, by up to 0.5, if changes that span the cell count. In 14 cells the lowest site and the two weightiest saddles were converged again in a cell eight times as large, in r²SCAN at the lower cutoff and with no new search. The heights of 27 saddles moved by 0.12 eV (root mean square; 9% of the mean barrier), and by up to 0.3, while 1 didn't converge. None of those cells was of lowered density. Some of a site's depth in a hybrid may be a gain of the film's that r²SCAN lacks. The remaining tests were of single hops in such films. At the full cutoff and with opposite finite differences, 12 hops' r²SCAN prefactors moved by 0.08 of a decade (root mean square; 20%), but the harmonic approximation itself wasn't tested. At the same structures, 31 r²SCAN barriers differed in VASP by 0.05 eV (root mean square; 6%). Against the RPA at the same structures, 36 barriers of defects with H were on average 12% lower in r²SCAN, and 7 to 8% in HSE06 and DD-PBE0, while HISS's scattered by 12%. For 24 of bare vacancies, the root mean square difference was 5% in HSE06 and DD-PBE0, 10% in r²SCAN and 14% in HISS.", "lab_check": "Nothing that this method gives for defects in this film has been checked against measurements. Against six measured amorphous oxides with Sn or Mg, HSE06's gaps were on average 31% too narrow, and HISS's and DD-PBE0's 12 and 15% off (root mean squares). What follows is of the same method in oxides of In, Ga and Zn alone. For H⁺ in crystalline In₂O₃, HSE06's diffusivity at 450 °C was 6 times the measured one, within our bar of 30 times, but its activation energy was 44% (0.21 eV) too high, which misses our bar of 25%. In amorphous InGaZnO₄, HSE06's diffusivity (a geometric mean of eight cells) was off from four measured ones by a factor of 12 (from the logarithms' root mean square), within the bar of 30, being about 12 times too low at 100 °C and 19 times too high at 400. Its activation energy was 54% (0.44 eV) over the slope through those four, which misses the bar of 25%, and the other methods' were 46 to 68% over. The search was widened after the first comparison, in which HSE06 had a factor of 14 and 61%. The four are from one study, by way of a later paper's figure, of films rich in H whose ratio we took to be 1:1:1, and don't lie on one line: deuterium's slope up to 200 °C is 0.89 eV, and H's from 300 °C is 1.29. In crystalline ZnO, where we set no bar as measured slopes disagree, HSE06's diffusivity at 300 °C was about 85 times two measured ones, which traps may lower. Models of films' anneals and transistors' drift that were built on like calculations have missed their tests against measurements.", "cell": {"name": "cell 2", "atoms": "In40 Ga10 Sn10 O95", "side_Å": 12.74, "film's_density_g/cm³": 6.61, "defects_per_cm³": "5e+20"}, "search": "426 relaxations and 367 tried hops (7 of them in the last stage) gave 306 minima and 281 saddles that were kept. Of those, 6 sites and 11 tops were converged at 540 eV and kept, which in r²SCAN at 300 °C have 99% of the defect's time and 96% of the resistance. The main ones are given.", "lowest_sites": [{"site": "O 67 (In3)", "hydrogen": [{"nearest_O_Å": 0.978, "next_O_Å": 2.08, "between_those_O_Å": 2.84, "nearest_O's_metals": "In at 2.22 Å (6 O), In at 2.25 Å (6 O), In at 2.37 Å (5 O)", "Bader_charge_e": 0.62}], "film's_change": {"furthest_move": "O by 0.26 Å"}, "over_the_lowest_eV": {"r²SCAN": 0.0, "HSE06": 0.0, "DD-PBE0": 0.0, "HISS": 0.1, "HSE06, relaxed": 0.0}, "share_of_the_defect's_time_in_r²SCAN": {"100 °C": "79%", "400 °C": "63%"}}, {"site": "O 141 (In3)", "hydrogen": [{"nearest_O_Å": 0.974, "next_O_Å": 1.96, "between_those_O_Å": 2.91, "nearest_O's_metals": "In at 2.11 Å (6 O), In at 2.15 Å (5 O)", "Bader_charge_e": 0.59}], "film's_change": {"furthest_move": "In by 1.38 Å", "move_over_0.5_Å": "1 In and 1 O", "bonds_broken": "1 In–O", "bonds_made": "2 In–O"}, "over_the_lowest_eV": {"r²SCAN": 0.02, "HSE06": 0.01, "DD-PBE0": 0.01, "HISS": 0.09, "HSE06, relaxed": 0.04}, "share_of_the_defect's_time_in_r²SCAN": {"100 °C": "5%", "400 °C": "5%"}}, {"site": "O 67 (In3)", "hydrogen": [{"nearest_O_Å": 0.985, "next_O_Å": 1.93, "between_those_O_Å": 2.76, "nearest_O's_metals": "In at 2.18 Å (5 O), In at 2.24 Å (6 O), In at 2.38 Å (5 O)", "Bader_charge_e": 0.63}], "film's_change": {"furthest_move": "Ga by 0.67 Å", "move_over_0.5_Å": "1 Ga and 1 O", "bonds_broken": "1 Ga–O", "bonds_made": "1 In–O"}, "over_the_lowest_eV": {"r²SCAN": 0.05, "HSE06": 0.01, "DD-PBE0": 0.01, "HISS": 0.07, "HSE06, relaxed": 0.02}, "share_of_the_defect's_time_in_r²SCAN": {"100 °C": "16%", "400 °C": "28%"}}, {"site": "O 113 (In3)", "hydrogen": [{"nearest_O_Å": 1.0, "next_O_Å": 1.6, "between_those_O_Å": 2.6, "nearest_O's_metals": "In at 2.11 Å (5 O), In at 2.21 Å (6 O)", "Bader_charge_e": 0.6}], "film's_change": {"furthest_move": "O by 0.63 Å", "move_over_0.5_Å": "2 O and 1 In", "bonds_broken": "1 In–O and 1 Sn–O", "bonds_made": "1 In–O"}, "over_the_lowest_eV": {"r²SCAN": 0.15, "HSE06": 0.02, "DD-PBE0": 0.02, "HISS": 0.0, "HSE06, relaxed": 0.04}, "share_of_the_defect's_time_in_r²SCAN": {"100 °C": "0%", "400 °C": "0%"}}], "lowest_way_across_in_r²SCAN": {"steps": 11, "sites": "O 79 (In2Sn), O 90 (InGa2), O 64 (InGa2), O 103 (In2Ga), O 138 (In2Ga), O 98 (GaSn), O 135 (In3), O 79 (In2Sn)"}, "limiting_steps": [{"step": "the proton moves to another O", "top": "a saddle", "sites": ["In3", "In2Sn"], "H_moves_Å": 1.95, "film's_change": {"furthest_move": "In by 0.80 Å", "move_over_0.5_Å": "1 In and 1 O", "bonds_broken": "1 In–O"}, "hydrogen": [{"nearest_O_Å": 1.114, "next_O_Å": 1.35, "between_those_O_Å": 2.41, "nearest_O's_metals": "In at 2.21 Å (5 O), In at 2.22 Å (5 O), In at 2.29 Å (5 O)", "Bader_charge_e": 0.61}], "atoms_within_3.5_Å_of_the_moving_H_xyz": "H 0.00 0.00 0.00; O -0.27 -0.06 1.08; O 0.80 -0.08 -1.09; In 1.27 -1.68 0.61; In 0.13 2.12 1.03; O 2.17 1.71 0.55; In -0.38 0.11 -2.90; O -1.80 2.41 0.08; Sn 2.82 0.65 -1.13; O -1.47 -1.51 -2.30; O 0.19 -3.20 -0.21; In -0.94 0.02 3.20; O 3.25 -1.16 -0.08; O 2.13 -1.24 2.44; O 0.62 1.56 3.06", "imaginary_wavenumber_cm⁻¹": 616, "over_the_lowest_site_eV": {"r²SCAN": 1.27, "HSE06": 1.26, "DD-PBE0": 1.27, "HISS": 1.39, "HSE06, relaxed": 1.27}, "prefactor_from_r²SCAN's_lowest_site_THz": {"100 °C": 180.0, "200 °C": 88.0, "300 °C": 55.0, "400 °C": 40.0}, "share_of_the_network's_resistance_in_r²SCAN": {"100 °C": "92%", "400 °C": "63%"}, "sets_the_barrier_in": ["r²SCAN", "HSE06", "DD-PBE0", "HISS", "HSE06, relaxed"]}, {"step": "the proton moves to another O", "top": "a saddle", "sites": ["InGa2", "In2Sn"], "H_moves_Å": 1.97, "film's_change": {"furthest_move": "Ga by 0.58 Å", "move_over_0.5_Å": "1 Ga", "bonds_made": "1 Ga–O"}, "hydrogen": [{"nearest_O_Å": 1.207, "next_O_Å": 1.24, "between_those_O_Å": 2.4, "nearest_O's_metals": "Ga at 2.03 Å (5 O), Ga at 2.05 Å (5 O), In at 2.10 Å (5 O)", "Bader_charge_e": 0.6}], "atoms_within_3.5_Å_of_the_moving_H_xyz": "H 0.00 0.00 0.00; O -0.04 0.10 -1.20; O -0.37 0.16 1.17; In -2.04 0.35 -0.58; O 2.33 -0.12 0.00; Sn 1.56 1.00 1.49; Ga 0.54 -1.83 -1.63; O 0.48 -2.50 0.10; O 1.09 2.39 0.07; Ga 0.64 1.93 -1.75; O -1.99 2.36 -0.62; In -0.38 -1.09 2.98; O -2.94 -1.28 0.21; O 1.84 -0.82 2.53; In 2.42 -2.01 0.86; O -1.16 -2.52 -2.02; In -1.60 -3.08 0.22", "imaginary_wavenumber_cm⁻¹": 955, "over_the_lowest_site_eV": {"r²SCAN": 1.17, "HSE06": 1.1, "DD-PBE0": 1.11, "HISS": 1.25, "HSE06, relaxed": 1.11}, "prefactor_from_r²SCAN's_lowest_site_THz": {"100 °C": 97.0, "200 °C": 42.0, "300 °C": 25.0, "400 °C": 18.0}, "share_of_the_network's_resistance_in_r²SCAN": {"100 °C": "7%", "400 °C": "24%"}}, {"step": "the proton moves to another O", "top": "a saddle", "sites": ["InGa2", "In2Ga"], "H_moves_Å": 1.07, "film's_change": {"furthest_move": "O by 0.79 Å", "move_over_0.5_Å": "2 O", "bonds_broken": "1 In–O and 1 Ga–O"}, "hydrogen": [{"nearest_O_Å": 1.188, "next_O_Å": 1.28, "between_those_O_Å": 2.46, "nearest_O's_metals": "Ga at 1.92 Å (5 O), In at 2.13 Å (5 O), Ga at 2.18 Å (5 O)", "Bader_charge_e": 0.62}], "atoms_within_3.5_Å_of_the_moving_H_xyz": "H 0.00 0.00 0.00; O 0.52 0.90 0.57; O -0.49 -0.87 -0.81; In 1.21 1.63 -1.31; In -0.85 -2.51 0.36; O -1.52 -1.22 1.84; Ga -0.47 2.09 1.71; Ga -2.66 -0.02 1.01; O 1.16 -0.80 2.51; O -2.18 1.72 0.80; Ga 1.99 0.82 2.18; In -1.03 -0.64 -2.82; O -2.23 0.92 -2.14; O 2.86 0.19 -1.53; O 0.61 0.91 -3.16; O -0.31 3.19 -1.21", "imaginary_wavenumber_cm⁻¹": 911, "over_the_lowest_site_eV": {"r²SCAN": 1.14, "HSE06": 1.14, "DD-PBE0": 1.15, "HISS": 1.29, "HSE06, relaxed": 1.16}, "prefactor_from_r²SCAN's_lowest_site_THz": {"100 °C": 560.0, "200 °C": 240.0, "300 °C": 140.0, "400 °C": 100.0}, "share_of_the_network's_resistance_in_r²SCAN": {"100 °C": "0%", "400 °C": "2%"}}], "long-range_barrier_eV": {"r²SCAN": 1.27, "HSE06": 1.26, "DD-PBE0": 1.27, "HISS": 1.39, "HSE06, relaxed": 1.27}, "its_range_across_methods": {"eV": 0.14, "percent_of_their_mean": 11}, "that_barrier_plus_the_lowest_site's_formation_energy_eV": {"r²SCAN": -0.38, "HSE06": -0.22, "DD-PBE0": 0.1, "HISS": 0.16, "HSE06, relaxed": -0.16}, "level_(+1/−1)_between_the_lowest_forms,_with_H⁻_alone_at_−1,_from_the_conduction_edge_eV": {"r²SCAN": 1.31, "HSE06": 1.13, "DD-PBE0": 0.8, "HISS": 0.76, "HSE06, relaxed": 1.07}, "that_level_with_the_lower_of_H⁻_and_a_hydroxyl_beside_two_trapped_electrons_eV": {"r²SCAN": 0.78, "HSE06": 0.52, "DD-PBE0": 0.2, "HISS": 0.18, "HSE06, relaxed": 0.48}, "methods_agree_on_that_one's_sign": true, "diffusivity": {"100 °C": {"log10_of_D_in_cm²/s": {"r²SCAN": -17.3, "HSE06": -17.2, "DD-PBE0": -17.4, "HISS": -18.2, "HSE06, relaxed": -17.4}, "range_in_decades": 1.0, "log10_of_D_at_the_edge": "the same", "proton's_over_deuteron's_in_r²SCAN": 3.6}, "200 °C": {"log10_of_D_in_cm²/s": {"r²SCAN": -14.1, "HSE06": -14.0, "DD-PBE0": -14.1, "HISS": -14.8, "HSE06, relaxed": -14.1}, "range_in_decades": 0.8, "log10_of_D_at_the_edge": "the same", "proton's_over_deuteron's_in_r²SCAN": 2.8}, "300 °C": {"log10_of_D_in_cm²/s": {"r²SCAN": -12.0, "HSE06": -11.9, "DD-PBE0": -12.0, "HISS": -12.6, "HSE06, relaxed": -12.0}, "range_in_decades": 0.6, "log10_of_D_at_the_edge": "the same", "proton's_over_deuteron's_in_r²SCAN": 2.4}, "400 °C": {"log10_of_D_in_cm²/s": {"r²SCAN": -10.5, "HSE06": -10.5, "DD-PBE0": -10.6, "HISS": -11.0, "HSE06, relaxed": -10.5}, "range_in_decades": 0.5, "log10_of_D_at_the_edge": "the same", "proton's_over_deuteron's_in_r²SCAN": 2.1}}, "Arrhenius_fit_of_D": {"activation_energy_eV": {"r²SCAN": 1.13, "HSE06": 1.12, "DD-PBE0": 1.13, "HISS": 1.2, "HSE06, relaxed": 1.14}, "log10_of_D0_in_cm²/s": {"r²SCAN": -2.1, "HSE06": -2.1, "DD-PBE0": -2.1, "HISS": -2.0, "HSE06, relaxed": -2.0}}, "notes": ["The defect was undone at 30 minima of charge +1, and the film gained under 0.05 eV at each."], "run_times": ["rough r²SCAN relaxations of a search, in our DFT code, 36 runs (155 atoms): 42 to 554 s each on 4 vCPUs (AMD EPYC, Intel Xeon).", "rough r²SCAN searches for saddles, from guesses or nudged elastic bands, with their descents, in our DFT code, 364 runs (156 atoms): 79 to 6,071 s each on 4 vCPUs (AMD EPYC, Intel Xeon).", "r²SCAN relaxation and single point, in our DFT code, 6 runs (156 atoms): 257 to 380 s each on 8 vCPUs (AMD EPYC, Intel Xeon).", "single points in HSE06, DD-PBE0, HISS, with the search for lower states, in our DFT code, 17 runs (156 atoms): 38 to 63 s each on one H100.", "HSE06 relaxation and single point, in our DFT code, 6 runs (156 atoms): 23 to 34 s each on one H100.", "the whole cell's rough r²SCAN force constants, by finite differences, in our DFT code, 17 runs (156 atoms): 125 to 177 s each on one H100.", "r²SCAN saddle search and single point, in our DFT code, 11 runs (156 atoms): 157 to 469 s each on 8 vCPUs (AMD EPYC, Intel Xeon).", "HSE06 saddle search and single point, in our DFT code, 11 runs (156 atoms): 30 to 37 s each on one H100.", "the molecule H₂ in each method, in our DFT code (2 atoms): 42 s on one H200."]}